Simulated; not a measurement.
{"material": "amorphous SiO₂/largely crystalline HfO₂ with an oxide layer of 50% La and 50% Ta", "family": "dipole layers between amorphous silica and largely crystalline hafnia", "design": {"dopant": "La", "codopant": "Ta", "share": 50}, "added_cations_1e14_per_cm2": {"La": 3.63, "Ta": 3.63}, "method": "Learned potentials made this structure. NEP89 quenched the two films, and PET-MAD relaxed them, and then, with every mass set to 25 u, melted the middle of the stack at 5000 K, held it at 3200 K for 4.5 ps, cooled it to 1400 K in 9 ps and then to 100 K, and relaxed it. r²SCAN at 500 eV (PAW, Γ point, dipole correction) then relaxed it for up to 12 steps, towards 0.12 eV/Å. Atoms tagged 0 stayed where the potentials put them, and those tagged 2 moved as one body. The undoped stacks' and crystalline oxides' values were calculated beforehand in the DFT code, with the same PAW files. A threshold shift is the vacuum step of a blank, which is the same stack with a layer of HfO₂, less this stack's.", "check_against_measurements": "This method missed its check: for six elements, differences between mean shifts were 0.32 V off, where 0.25 was allowed and predicting no change gives 0.44. That supports a large change's direction, and not its size. The other quantities are unchecked.", "limits": "There is no silicon channel, gate metal or fixed charge, and the layer was put at the interface by hand. The potentials have no explicit long-range electrostatics. PET-MAD's energies favour large dipoles more than r²SCAN's do, so it probably exaggerates differences between layers. The slab's free faces can set its gap. The melt's height is fixed by an assumed volume for each oxide, which the added thickness mostly repeats.", "note": "This is one small glass. Its step scatters from glass to glass by 0.6 to 1.2 V, depending on the layer, so only the mean of many is a prediction. A state's shares are as the DFT code divides it among the atoms, and another division would give other shares.", "zero_of_the_shifts": "The blank only adds HfO₂ to HfO₂, which should shift nothing, yet its vacuum step lies 0.26 ± 0.05 V from that of the stack with no layer, for an unknown cause. So the zero of these shifts is unsure by about that much, and those from the blank were mostly more negative than the measured ones.", "threshold_shift_of_all_cells_V": {"mean": -0.384, "standard_error": 0.066, "cells": 128, "mean_from_the_stack_with_no_layer": -0.119}, "r2SCAN": {"vacuum_step_hafnia_less_silica_eV": -2.25, "slab_gap_eV": 3.608, "highest_filled_state_shares": {"Si": 0.04, "O": 0.96, "Hf": 0.0, "La": 0.0, "Ta": 0.0}, "lowest_empty_state_shares": {"Si": 0.01, "O": 0.34, "Hf": 0.07, "La": 0.01, "Ta": 0.56}, "threshold_shift_V": 0.831, "largest_force_left_eV_per_angstrom": 0.106, "dopants": {"La": {"effective_coordination_number": 5.24, "oxygen_bond_angstrom": 2.414, "share_of_its_oxygens_on_Si": 0.58, "share_of_its_oxygens_on_Hf": 0.42}, "Ta": {"effective_coordination_number": 5.97, "oxygen_bond_angstrom": 2.0, "share_of_its_oxygens_on_Si": 0.45, "share_of_its_oxygens_on_Hf": 0.45}}, "Si_O_Si_bridges": 39, "oxygens_on_one_Si": 18, "O_O_bonds": 0}, "structure_from_the_learned_potentials": {"cell_angstrom": [10.5, 10.5, 30.0], "elements": "Si O O Si Si Si Si O O Si Si O Si O O O O O O Si O O Si O O O O Si O Si O Si O O O O O O Si O O O Si O Si O Si Si O Si O Si Si O O Si O O O O O O O Si O Si O O O O O O O O O Hf Hf Hf O O O Hf O Hf O Hf O Hf Hf Hf O O O Hf O O Hf Hf O O Hf Hf O O O Hf O O Hf O O Hf O O O O O Hf Hf O O Hf O O Hf O O Hf Hf O O O O O O O O O O O Hf O O O La O O O O O O O Ta O O O O Ta O O O Ta Ta O La La La O", "tags": "000110000011010101110110011001011111011101001111100011011110010010101010121212222212222122112112112121211122111211212122112212222111211211211122111111111111111111111111", "positions_angstrom": [[0.76, 0.581, 6.106], [4.452, 4.374, 8.272], [8.65, 3.185, 6.995], [3.731, 3.937, 12.403], [9.643, 5.201, 10.589], [4.683, 7.5, 6.806], [5.706, 1.906, 6.199], [0.191, 9.733, 6.813], [2.17, 0.05, 5.454], [8.631, 1.666, 6.406], [6.112, 7.277, 10.844], [4.478, 7.334, 10.586], [9.533, 9.768, 7.955], [6.891, 5.156, 14.83], [4.379, 6.017, 6.193], [9.747, 2.226, 12.391], [1.183, 1.844, 7.031], [1.914, 8.193, 10.049], [0.188, 4.572, 11.727], [8.317, 1.454, 12.603], [5.341, 3.475, 5.934], [5.882, 10.284, 9.474], [2.58, 6.189, 14.242], [3.704, 10.429, 7.709], [3.813, 7.754, 8.161], [6.47, 8.771, 11.458], [6.365, 6.334, 12.12], [9.352, 4.511, 7.599], [2.787, 3.875, 6.295], [5.206, 1.579, 16.157], [4.206, 8.718, 5.815], [10.113, 3.698, 13.005], [10.248, 9.488, 9.408], [1.002, 6.502, 14.828], [8.566, 2.52, 16.04], [5.246, 0.496, 11.954], [7.197, 1.58, 5.656], [7.79, 0.616, 11.275], [3.202, 4.398, 9.338], [5.202, 4.15, 12.961], [8.646, 0.603, 7.648], [3.769, 4.179, 10.803], [1.56, 3.396, 7.243], [2.054, 3.38, 8.788], [3.183, 7.321, 9.578], [10.187, 10.368, 18.882], [2.354, 0.638, 16.56], [3.666, 0.998, 11.616], [10.079, 6.752, 10.203], [7.62, 7.162, 7.954], [9.89, 1.242, 5.413], [4.726, 0.668, 8.739], [6.418, 10.325, 11.003], [3.306, 2.353, 12.448], [8.622, 8.436, 7.951], [0.295, 8.259, 10.378], [6.987, 6.969, 9.486], [3.796, 1.233, 9.98], [2.678, 4.923, 13.188], [9.582, 4.357, 9.195], [0.354, 4.46, 6.964], [0.069, 8.67, 11.906], [4.675, 0.869, 5.479], [4.265, 4.461, 6.648], [2.814, 10.313, 12.277], [3.661, 10.243, 6.084], [2.534, 5.86, 9.353], [8.454, 5.859, 7.37], [2.128, 10.437, 18.058], [5.608, 1.663, 7.816], [7.25, 2.668, 12.809], [6.298, 7.531, 7.067], [1.755, 6.971, 17.682], [6.592, 1.572, 24.585], [2.316, 8.547, 20.084], [5.154, 1.571, 23.059], [6.137, 1.548, 19.284], [10.41, 5.066, 23.055], [6.266, 10.32, 22.772], [9.037, 5.065, 24.523], [3.741, 6.826, 22.58], [10.404, 1.57, 23.056], [7.351, 3.48, 18.417], [5.152, 8.572, 23.065], [3.739, 10.324, 22.577], [7.74, 10.319, 24.157], [8.999, 3.31, 22.572], [3.462, 6.807, 20.53], [7.742, 6.818, 24.157], [7.743, 3.315, 24.155], [4.974, 3.398, 19.093], [0.298, 8.608, 16.559], [3.781, 8.576, 24.537], [0.847, 8.624, 18.521], [7.196, 7.128, 19.725], [8.992, 6.82, 22.572], [3.511, 10.242, 20.49], [5.946, 8.561, 19.036], [1.34, 8.571, 24.584], [2.546, 5.133, 20.162], [2.49, 6.82, 24.162], [9.045, 3.369, 20.262], [6.275, 3.319, 22.764], [2.347, 3.031, 18.708], [4.84, 8.558, 20.944], [3.43, 3.281, 20.413], [1.026, 3.318, 22.764], [6.598, 5.066, 24.585], [0.993, 1.593, 19.006], [7.776, 4.914, 20.546], [3.656, 1.621, 16.627], [2.491, 3.318, 24.158], [8.895, 4.564, 13.615], [4.785, 10.335, 18.997], [1.019, 6.82, 22.771], [1.012, 1.668, 16.664], [1.017, 10.321, 22.771], [9.063, 6.673, 20.404], [2.487, 10.322, 24.161], [9.033, 8.57, 24.527], [6.447, 5.579, 17.312], [6.935, 6.994, 15.758], [3.782, 1.571, 24.533], [3.748, 3.317, 22.576], [6.215, 5.177, 19.362], [6.267, 6.821, 22.773], [1.346, 5.068, 24.584], [10.404, 8.571, 23.057], [5.159, 5.068, 23.06], [1.002, 4.729, 16.769], [7.29, 10.008, 19.513], [4.647, 6.756, 18.905], [8.989, 10.321, 22.57], [4.949, 5.166, 20.985], [7.75, 1.773, 20.451], [6.593, 8.57, 24.587], [10.246, 1.646, 20.837], [2.47, 10.194, 15.293], [1.34, 1.574, 24.586], [6.47, 8.428, 17.157], [8.961, 10.455, 20.464], [9.872, 8.566, 20.857], [3.786, 5.069, 24.529], [9.033, 1.565, 24.53], [4.522, 9.278, 13.68], [8.509, 0.397, 13.818], [10.05, 2.954, 18.499], [5.648, 3.136, 15.979], [3.588, 5.927, 15.459], [6.491, 8.429, 14.524], [9.136, 4.911, 16.575], [2.339, 1.382, 20.567], [10.37, 3.28, 16.294], [2.834, 7.635, 13.536], [10.208, 5.032, 20.894], [6.284, 1.096, 17.302], [9.9, 7.058, 18.574], [7.095, 4.618, 12.824], [5.524, 0.555, 14.973], [8.846, 7.333, 15.778], [4.88, 1.538, 20.923], [7.307, 3.965, 16.493], [0.034, 6.608, 16.539], [0.386, 3.365, 14.456], [0.929, 9.072, 13.827], [7.675, 10.204, 15.752], [3.198, 5.052, 17.477], [8.166, 4.888, 11.209]]}, "structure_after_r2SCAN": {"cell_angstrom": [10.5, 10.5, 30.0], "elements": "Si O O Si Si Si Si O O Si Si O Si O O O O O O Si O O Si O O O O Si O Si O Si O O O O O O Si O O O Si O Si O Si Si O Si O Si Si O O Si O O O O O O O Si O Si O O O O O O O O O Hf Hf Hf O O O Hf O Hf O Hf O Hf Hf Hf O O O Hf O O Hf Hf O O Hf Hf O O O Hf O O Hf O O Hf O O O O O Hf Hf O O Hf O O Hf O O Hf Hf O O O O O O O O O O O Hf O O O La O O O O O O O Ta O O O O Ta O O O Ta Ta O La La La O", "tags": "000110000011010101110110011001011111011101001111100011011110010010101010121212222212222122112112112121211122111211212122112212222111211211211122111111111111111111111111", "positions_angstrom": [[0.76, 0.581, 6.106], [4.452, 4.374, 8.272], [8.65, 3.185, 6.995], [3.947, 3.872, 12.34], [9.819, 5.281, 10.508], [4.683, 7.5, 6.806], [5.706, 1.906, 6.199], [0.191, 9.733, 6.813], [2.17, 0.05, 5.454], [8.631, 1.666, 6.406], [6.15, 7.234, 10.802], [4.534, 7.351, 10.555], [9.533, 9.768, 7.955], [7.239, 5.227, 14.583], [4.379, 6.017, 6.193], [9.977, 2.185, 11.962], [1.183, 1.844, 7.031], [1.997, 8.257, 10.04], [0.379, 4.609, 11.596], [8.531, 1.446, 12.21], [5.341, 3.475, 5.934], [5.871, 10.2, 9.381], [2.958, 6.274, 13.974], [3.704, 10.429, 7.709], [3.813, 7.754, 8.161], [6.576, 8.73, 11.38], [6.349, 6.258, 12.054], [9.352, 4.511, 7.599], [2.787, 3.875, 6.295], [5.722, 1.597, 15.848], [4.206, 8.718, 5.815], [10.342, 3.57, 12.748], [10.285, 9.524, 9.386], [1.401, 6.585, 14.555], [9.078, 2.484, 15.847], [5.426, 0.478, 11.849], [7.197, 1.58, 5.656], [7.954, 0.502, 10.983], [3.223, 4.379, 9.343], [5.415, 4.033, 12.924], [8.646, 0.603, 7.648], [3.905, 4.084, 10.746], [1.56, 3.396, 7.243], [2.054, 3.38, 8.788], [3.224, 7.323, 9.586], [10.653, 10.434, 18.516], [2.906, 0.631, 16.328], [3.835, 0.984, 11.602], [10.236, 6.797, 10.07], [7.62, 7.162, 7.954], [9.89, 1.242, 5.413], [4.726, 0.668, 8.739], [6.534, 10.264, 10.849], [3.49, 2.308, 12.476], [8.622, 8.436, 7.951], [0.377, 8.31, 10.329], [7.017, 6.913, 9.462], [3.85, 1.253, 9.983], [2.935, 4.91, 13.084], [9.582, 4.357, 9.195], [0.354, 4.46, 6.964], [0.113, 8.677, 11.86], [4.675, 0.869, 5.479], [4.265, 4.461, 6.648], [2.996, 10.285, 12.234], [3.661, 10.243, 6.084], [2.573, 5.85, 9.444], [8.454, 5.859, 7.37], [2.66, 10.481, 17.852], [5.608, 1.663, 7.816], [7.434, 2.645, 12.319], [6.298, 7.531, 7.067], [2.168, 6.978, 17.39], [7.052, 1.614, 24.209], [2.778, 8.561, 19.751], [5.614, 1.612, 22.683], [6.63, 1.572, 18.947], [10.869, 5.108, 22.679], [6.726, 10.361, 22.396], [9.496, 5.107, 24.147], [4.2, 6.868, 22.204], [10.864, 1.612, 22.68], [7.886, 3.528, 18.11], [5.611, 8.614, 22.689], [4.198, 10.366, 22.201], [8.199, 10.361, 23.781], [9.458, 3.352, 22.196], [3.93, 6.844, 20.155], [8.202, 6.86, 23.781], [8.202, 3.357, 23.779], [5.469, 3.447, 18.724], [0.732, 8.668, 16.296], [4.24, 8.618, 24.161], [1.255, 8.643, 18.227], [7.652, 7.173, 19.416], [9.452, 6.862, 22.197], [3.954, 10.276, 20.088], [6.416, 8.597, 18.703], [1.8, 8.613, 24.208], [3.03, 5.169, 19.784], [2.949, 6.862, 23.786], [9.512, 3.416, 19.87], [6.735, 3.361, 22.388], [2.843, 3.06, 18.36], [5.292, 8.602, 20.578], [3.925, 3.322, 20.042], [1.485, 3.36, 22.388], [7.057, 5.108, 24.209], [1.484, 1.636, 18.698], [8.249, 4.955, 20.219], [4.184, 1.65, 16.356], [2.951, 3.36, 23.782], [9.068, 4.22, 13.496], [5.272, 10.375, 18.641], [1.478, 6.862, 22.395], [1.546, 1.639, 16.35], [1.476, 10.363, 22.395], [9.51, 6.704, 20.062], [2.947, 10.363, 23.785], [9.492, 8.612, 24.152], [6.999, 5.608, 17.015], [7.421, 7.046, 15.467], [4.242, 1.613, 24.157], [4.207, 3.359, 22.2], [6.704, 5.209, 19.02], [6.727, 6.863, 22.398], [1.805, 5.11, 24.208], [10.863, 8.613, 22.681], [5.618, 5.11, 22.684], [1.505, 4.724, 16.349], [7.765, 10.048, 19.171], [5.123, 6.784, 18.534], [9.448, 10.363, 22.194], [5.413, 5.205, 20.624], [8.242, 1.805, 20.102], [7.052, 8.611, 24.211], [10.722, 1.699, 20.477], [3.044, 10.096, 15.144], [1.8, 1.616, 24.21], [6.943, 8.477, 16.842], [9.436, 10.504, 20.092], [10.372, 8.608, 20.467], [4.246, 5.111, 24.153], [9.492, 1.607, 24.154], [4.914, 9.21, 13.559], [8.787, 0.503, 13.5], [10.574, 3.009, 18.144], [6.196, 3.138, 15.637], [4.038, 6.139, 15.157], [6.98, 8.46, 14.239], [9.648, 4.91, 16.214], [2.816, 1.439, 20.262], [10.882, 3.233, 15.977], [3.17, 7.663, 13.182], [10.678, 5.069, 20.523], [6.808, 1.128, 16.991], [10.316, 7.062, 18.24], [7.275, 4.564, 12.673], [6.001, 0.55, 14.688], [9.326, 7.367, 15.485], [5.354, 1.581, 20.558], [7.843, 3.987, 16.165], [0.485, 6.607, 16.254], [0.746, 3.226, 14.105], [1.315, 9.126, 13.597], [8.175, 10.231, 15.449], [3.676, 5.099, 17.124], [8.373, 5.141, 11.217]]}, "run_times": ["melt and quench of 2 cells with the learned potential PET-MAD, 64 runs (168 atoms): 2,310 to 6,753 s each on 4 vCPUs (AMD EPYC, Intel Xeon).", "r²SCAN relaxation, 128 runs (168 atoms): 128 to 709 s each on 16 vCPUs (AMD EPYC, Intel Xeon).", "HSE06 single point, 4 runs (168 atoms): 451 to 754 s each on 16 vCPUs (AMD EPYC)."]}